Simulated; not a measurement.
{"formula": "Cu2SnS3", "space_group": "Cc", "property": "the optical frequencies, with the atoms that move in each", "method": {"name": "lattice dynamics at Γ, starting from the crystal as relaxed in revPBE", "program": "our DFT code", "run_in": "revPBE", "as_run": ["Our DFT code calculated the vibrations at Γ by perturbation theory in revPBE, for the relaxed crystal."], "in_general": "The harmonic frequencies at the zone centre of the primitive cell are calculated in the ground state's own method and magnetic order, for a metal or an insulator. They leave out the longitudinal shift, anharmonicity and the rest of the zone, so they can't show that a crystal is stable. Against 15 or more crystals' measurements, r²SCAN's and HSE06's highest frequency was typically 2 or 3% off, more if soft. Our DFT code gives the force constants, or VASP the forces on displaced atoms, from which our own scripts take them. The scripts impose the crystal's symmetry and the acoustic sum rule, and find the modes."}, "notes": ["Our DFT code calculated the vibrations at Γ by perturbation theory in revPBE, for the relaxed crystal."], "values": {"lowest_optical_vibration_at_Γ_in_cm⁻¹": 56, "highest_vibration_at_Γ_without_the_longitudinal_shift_in_cm⁻¹": 322}, "structure": {"cell": {"a": 6.77, "b": 11.726, "c": 6.799, "beta": 109.71}, "sites": [["Cu", "4a", 0, 0.0816, 0], ["Cu", "4a", 0.0112, 0.2466, 0.499], ["Sn", "4a", 0.0211, 0.4078, 0.0162], ["S", "4a", 0.3716, 0.0915, 0.1163], ["S", "4a", 0.3771, 0.2604, 0.6352], ["S", "4a", 0.4068, 0.4156, 0.1353]], "relaxed_in": "revPBE", "starting_structure": "a measured one from the Crystallography Open Database"}, "notes_on_the_results": {"notes": ["Optical vibrations at Γ in cm⁻¹, each with the element that has the largest share of its kinetic energy: 56 (54% Cu), 58 (54% Cu), 64 (81% Cu), 71 (63% Cu), 74 (52% Cu), 76 (69% Cu), 80 (63% Cu), 83 (72% Cu), 87 (54% Cu), 87 (59% Cu), 115 (68% Cu), 119 (45% Cu), 131 (86% Cu), 132 (81% Cu), 134 (74% Cu), 199 (82% S), 200 (84% S), 208 (73% S), 221 (78% S), 224 (81% S), 241 (84% S), 243 (93% S), 249 (96% S), 249 (91% S), 253 (92% S), 256 (94% S), 263 (89% S), 267 (86% S), 277 (98% S), 297 (86% S), 302 (88% S), 318 (81% S), 322 (81% S).", "Each element's frequency in cm⁻¹, if one of its atoms moved in every primitive cell, all in step, with the other atoms held, as a root mean square over sites and directions: Cu 112, Sn 148 and S 241. The root mean square of all the frequencies at Γ, with the three acoustic ones as zero, is 192 cm⁻¹."]}, "run_times": {"this_calculation": ["Our DFT code, revPBE DFPT Γ-point phonons with their ground state (12 atoms, 360 k-points): 11 min on 16 vCPUs (AMD EPYC)."]}}